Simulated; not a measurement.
{"formula": "TaSe2", "space_group": "P-6m2", "property": "plasma frequency and Fermi velocity", "method": {"name": "r²SCAN+rVV10", "program": "The DFT code and BoltzTraP2 26.3.1", "known_error": "In our tests on 28 metals, its plasma frequencies missed the measured ones by 13% in the median and were mostly too high, most of all in the magnets Fe and FeSn, at 1.7 and 2.6 times the measured."}, "notes": ["BoltzTraP2 interpolated the bands from 1044 irreducible k-points. The sums over the Fermi surface are at 300 K, without spin–orbit coupling. The plasma frequency is Drude's, unscreened. All electrons are taken to have one mean free path λ, which isn't calculated. Correlations that make electrons heavier are left out.", "These are the figures of the magnetic order that is given, and can change much with that order.", "The remaining notes are on the crystal's structure and ground state.", "The magnetic orders were compared without spin–orbit coupling, which is strong on Ta, and can change which is lowest."], "caution": "The crystal's structure or ground state is in some doubt; see the notes after the results.", "values": {"plasma_frequency_eV": 2.07, "rms_fermi_velocity_1e5_m_per_s": 2.81, "resistivity_times_mean_free_path_1e-16_ohm_m2": 35.2, "lowest_plasma_frequency_eV": 1.15, "highest_plasma_frequency_eV": 2.4, "resistivity_times_mean_free_path_along_best_axis_1e-16_ohm_m2": 25.3, "resistivity_times_mean_free_path_along_worst_axis_1e-16_ohm_m2": 164, "spin_polarisation_of_current_percent": 15}, "measured": ["Measured on TaSe2 (P63/mmc): plasma energy 0.746 eV (single crystal, along c, polarised reflectivity).", "Measured on TaSe2 (P63/mmc): plasma energy 0.746 eV (along c, from the spectral weight below 2,000 cm⁻¹, by infrared reflectivity, on a single crystal)."], "structure": {"cell": {"a": 3.455, "c": 25.871}, "sites": [["Ta", "1a", 0, 0, 0], ["Ta", "1d", "1/3", "2/3", 0.5], ["Ta", "2g", 0, 0, 0.2492], ["Se", "2g", 0, 0, 0.4356], ["Se", "2h", "1/3", "2/3", 0.0643], ["Se", "2i", "2/3", "1/3", 0.185], ["Se", "2i", "2/3", "1/3", 0.3137]], "relaxed_in": "r²SCAN+rVV10", "starting_structure": "a calculated one from the Materials Project"}, "ground_state": {"method": "r²SCAN+rVV10", "program": "dft", "energy_above_hull_meV_per_atom": 0, "magnetic_order": "ferromagnetic", "kind_of_order_is_decided_in_this_method": false}, "notes_on_the_results": {"notes": ["The plasma frequency is 2.40 eV in the ab plane and 1.15 along c, with a root mean square of 2.07.", "The resistivity times λ is 25.3 × 10⁻¹⁶ Ω m² in the ab plane and 164 along c, with a harmonic mean of 35.2.", "The mean plasma frequency is 1.57 eV for the majority spin and 1.35 eV for the minority spin, which add in squares. In these sums the two spins have 0.14 and 0.32 states per eV and atom, with root-mean-square velocities of 3.88 and 2.19 × 10⁵ m/s. With one relaxation time, the current's spin polarisation is 15%, in favour of the majority spin.", "The remaining notes are on the crystal's structure and ground state.", "The magnetic order is undecided, since the lowest states are too close to rank with confidence. DFT often gives a metal weak moments that the real one lacks, so this one's may not be real.", "Spin–orbit coupling takes the ground state's density of states at the Fermi level from 0.45 to 0.61 per eV per atom. So large a change may come from a sharp peak, and is then unreliable.", "Spin–orbit coupling takes the ground state's largest spin moment from 0.41 to 0.27 μB."]}, "run_times": {"this_property": ["r²SCAN+rVV10 single point with band energies, 10 runs (12 atoms, 392 k-points, spin-polarised): from 79 s (bands at 48 k-points) to 3.3 min (bands at 522 k-points) on 16 vCPUs (AMD EPYC), summing to 22 min.", "BoltzTraP2, band interpolation and Boltzmann transport, 5 runs (12 atoms, 10 bands): from 3 s (48 irreducible k-points) to 15 s (1,044 irreducible k-points) on 4 vCPUs (AMD EPYC), summing to 30 s.", "Together these used 6.0 vCPU-hours."]}}